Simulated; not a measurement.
{"formula": "LaScTe3", "space_group": "Pnma", "property": "band gap under pressure", "method": {"name": "r²SCAN+rVV10, from cells of slightly less and more volume with the shape and atoms relaxed, at 0 K", "program": "dft", "known_error": "In our tests of r²SCAN on nine mostly stiff crystals without moments, the gap's dE/d ln V was on average 1.0 eV from the measured one and its dE/dP 7 meV per GPa, though a soft crystal's error per GPa can be many times that."}, "notes": ["The slopes leave out spin–orbit coupling, which can change them.", "The remaining notes are on the crystal's structure and ground state.", "Without spin–orbit coupling, a narrow gap in r²SCAN+rVV10 of a compound of Sb, Te, Hg or Tl can be too wide as well as too narrow.", "With spin–orbit coupling a gap in r²SCAN+rVV10 is usually too narrow, so it needn't be nearer the real one than the gap without."], "caution": "The crystal's structure or ground state is in some doubt; see the notes after the results.", "structure": {"cell": {"a": 8.122, "b": 10.736, "c": 7.233}, "sites": [["La", "4c", 0.1159, 0.25, 0.4497], ["Sc", "4a", 0, 0, 0], ["Te", "4c", 0.4699, 0.25, 0.6372], ["Te", "8d", 0.1805, 0.5607, 0.6647]], "relaxed_in": "r²SCAN+rVV10", "starting_structure": "a guess, made by putting other elements into another crystal's structure, and relaxing or resizing it with learned potentials"}, "values": {"gap_slope_with_pressure_meV_per_GPa": -32.4, "gap_slope_with_log_volume_eV": 1.6, "least_direct_gap_slope_with_log_volume_eV": 1.6, "hydrostatic_bulk_modulus_GPa": 49.3}, "ground_state": {"method": "r²SCAN+rVV10", "program": "dft", "energy_above_hull_meV_per_atom": 2, "band_gap_eV": 0.94, "band_gap_with_spin_orbit_eV": 0.7, "magnetic_order": "none"}, "notes_on_the_results": {"notes": ["With 2% less and more volume (steps of 0.02 in ln V), and the shape and atoms relaxed, the pressure changes by +1.02 and −0.95 GPa, which is a bulk modulus of 49.3 GPa. Each 1% of volume changes a by 0.17%, b by 0.33% and c by 0.50%.", "The r²SCAN+rVV10 gap changes by −33 meV when squeezed and by +31 meV when stretched, so dE/d ln V is 1.60 eV and dE/dP is −32.4 meV per GPa.", "The gap stays direct, so the least direct gap has nearly the same slope.", "The remaining notes are on the crystal's structure and ground state.", "Learned potentials relaxed some other structures of this formula and put them higher, and DFT didn't calculate them, so one may still be lower.", "The ground state's band edges weren't searched for again with spin–orbit coupling, so its gap with that may be too wide."]}, "run_times": {"this_property": ["r²SCAN+rVV10 relaxation in a fixed cell, 6 runs (20 atoms, 72 k-points): from 11 s (1 step) to 39 s (4 steps) on 16 vCPUs, summing to 2.5 min.", "r²SCAN+rVV10 single point with band energies, 3 runs (20 atoms, 36 k-points, bands at 42 k-points): 17 to 21 s each on 16 vCPUs (AMD EPYC), summing to 58 s.", "Together these used 55 vCPU-minutes."]}}